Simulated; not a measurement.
{"formula": "Ti8Cu3Ag", "space_group": "P4/mmm", "property": "electric field gradients and quadrupole couplings", "method": {"name": "r²SCAN", "program": "dft", "known_error": "In our tests on 74 crystals, 83 quadrupole couplings of various elements lay typically 10% from the measured ones, and within 25% four times in five, though small ones can be far off."}, "notes": ["The gradients are for atoms at rest. Vzz is the tensor's principal value of largest size. A coupling is the size of eQVzz/h, for the isotope's tabulated quadrupole moment Q (Stone, IAEA, INDC(NDS)-0833, 2021). A site's number counts its element's sites in the structure's order."], "caution": "Some of these results are doubtful; see the notes after them.", "values": {"sites": {"Ti1": {"Vzz_1e21_V_per_m2": -0.24, "asymmetry": 0.0, "isotope": "49Ti", "quadrupole_coupling_size_MHz": 1.41, "highest_NQR_line_MHz": 0.301}, "Ti2": {"Vzz_1e21_V_per_m2": -0.04}, "Ti3": {"Vzz_1e21_V_per_m2": -0.19, "asymmetry": 0.0, "isotope": "49Ti", "quadrupole_coupling_size_MHz": 1.11, "highest_NQR_line_MHz": 0.237}, "Ti4": {"Vzz_1e21_V_per_m2": 0.74, "asymmetry": 0.0, "isotope": "49Ti", "quadrupole_coupling_size_MHz": 4.42, "highest_NQR_line_MHz": 0.947}, "Cu1": {"Vzz_1e21_V_per_m2": -4.02, "asymmetry": 0.0, "Vzz_axis": "along c", "isotope": "63Cu", "quadrupole_coupling_size_MHz": 21.4, "highest_NQR_line_MHz": 10.7}, "Cu2": {"Vzz_1e21_V_per_m2": -4.16, "asymmetry": 0.0, "Vzz_axis": "along c", "isotope": "63Cu", "quadrupole_coupling_size_MHz": 22.1, "highest_NQR_line_MHz": 11.1}, "Ag": {"Vzz_1e21_V_per_m2": -4.84, "asymmetry": 0.0}}}, "structure": {"cell": {"a": 2.928, "c": 21.921}, "sites": [["Ti", "2g", 0, 0, 0.1644], ["Ti", "2g", 0, 0, 0.321], ["Ti", "2h", 0.5, 0.5, 0.0782], ["Ti", "2h", 0.5, 0.5, 0.4066], ["Cu", "1a", 0, 0, 0], ["Cu", "2h", 0.5, 0.5, 0.243], ["Ag", "1b", 0, 0, 0.5]], "relaxed_in": "r²SCAN", "starting_structure": "a guess, made by putting other elements into another crystal's structure, and relaxing or resizing it with learned potentials"}, "ground_state": {"method": "r²SCAN", "program": "dft", "energy_above_hull_meV_per_atom": 0, "magnetic_order": "none"}, "notes_on_the_results": {"notes": ["By Löwdin's projections, Cu1's d orbitals hold 9.67 electrons, and dxy + dx²−y² − (dxz + dyz)/2 − dz² is −0.02, with z along the axis of Vzz; Cu2's d orbitals hold 9.67 electrons, and dxy + dx²−y² − (dxz + dyz)/2 − dz² is −0.02, with z along the axis of Vzz. These counts move charge from anions to cations, so they compare only between sites with like neighbours, and to about 0.03 electron. A positive imbalance makes Vzz more positive, but uneven p orbitals, which aren't counted, often outweigh it.", "At Ti1, Ti2, Ti3, Ti4 and Ag, a coarser mesh of k-points may change the gradient by up to a quarter, or by 0.04 × 10²¹ V/m² where it is small.", "At Ti2 the asymmetry comes out as 0.00, and 49Ti's coupling and highest NQR line as 0.218 and 0.047 MHz. Only Vzz is given as a value, and it shows only that the gradient is near zero, since in a metal so small a one may be mostly the k-mesh's noise."]}, "run_times": {"this_property": ["r²SCAN single point with electric field gradients (12 atoms, 900 k-points): 18 s on 16 vCPUs (AMD EPYC).", "r²SCAN single point with electric field gradients (12 atoms, 576 k-points): 32 s on 4 vCPUs (AMD EPYC).", "r²SCAN single point (12 atoms, 576 k-points): 49 s on 4 vCPUs (AMD EPYC).", "Together these used 10 vCPU-minutes."]}}